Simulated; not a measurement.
{"formula": "BaSe", "space_group": "Fm-3m", "property": "relaxed structure and ground state", "method": {"name": "PBEsol", "program": "dft", "in_general": "The crystal is relaxed with density functional theory in a plane-wave PAW code, using PBEsol, a GGA functional, with spin. DFT starts from a learned potential's guess (PET-MAD or PET-OMat) where that lies near the starting structure, and from the starting structure too where the guess goes far. A few collinear magnetic orders are tried wherever a moment survives, and the relaxation keeps the starting symmetry unless such an order lowers it. All this is at 0 K, for perfectly ordered crystals, without zero-point energy, spin–orbit coupling, a Hubbard U or long-range dispersion forces."}, "structure": {"cell": {"a": 6.548}, "sites": [["Ba", "4a", 0, 0, 0], ["Se", "4b", 0.5, 0.5, 0.5]], "relaxed_in": "PBEsol", "starting_structure": "a measured one from the Crystallography Open Database", "before_relaxation": {"space_group": "Fm-3m", "cell": {"a": 6.6}, "sites": [["Ba", "4a", 0, 0, 0], ["Se", "4b", 0.5, 0.5, 0.5]]}}, "values": {"volume_Å3_per_atom": 35.1, "density_g_per_cm3": 5.12, "formation_energy_eV_per_atom": -2.072, "band_gap_eV": 1.84, "least_direct_gap_eV": 2.03, "magnetic_order": "none"}, "measured": ["Measured at an unlisted temperature: a = 6.600 Å (Wyckoff, Crystal Structures, volume 1, 1963; COD 9008601). The relaxed volume is 2.4% smaller."], "notes_on_the_results": {"notes": ["Relaxed BaSe: space group Fm-3m, 2 atoms in the primitive cell, 35.10 Å³ per atom, 5.12 g/cm³", "Neighbours: Ba has 6 Se at 3.27 Å [BaSe₆ octahedron]. Se has 6 Ba at 3.27 Å.", "Formation energy: −2.072 eV per atom, from bcc Ba (space group Im-3m) and trigonal Se (space group P3_121).", "Magnetism: no moments survive from a start with parallel spins.", "Band gap (PBEsol): 1.84 eV, indirect, from Γ to X. The least direct gap is 2.03 eV, at X."]}, "run_times": {"this_calculation": ["PBEsol single point (2 atoms, 5×5×5 k-mesh, spin-polarised): 1 s on 4 vCPUs (Intel Xeon).", "PBEsol relaxation, 2 runs (2 atoms): 2 s (5×5×5 k-mesh, 5 steps) and 2 s (8×8×8 k-mesh, 3 steps) on 4 vCPUs (Intel Xeon).", "PBEsol single point with band energies, 3 runs (2 atoms, 5×5×5 k-mesh): from 1 s (bands at 47 k-points) to 1 s (bands at 11 k-points) on 4 vCPUs (Intel Xeon), summing to 3 s.", "Together these used 32 vCPU-seconds."]}}